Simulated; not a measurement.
{"formula": "BaIn2O4", "space_group": "P2_1/c", "property": "relaxed structure and ground state", "method": {"name": "optB88-vdW", "program": "VASP 6.6.1", "in_general": "The crystal is relaxed with density functional theory in VASP, a plane-wave PAW code, using optB88-vdW, a nonlocal van der Waals functional, with spin. DFT starts from a learned potential's guess (PET-MAD or PET-OMat) where that lies near the starting structure, and from the starting structure too where the guess goes far. A few collinear magnetic orders are tried wherever a moment survives, and the relaxation keeps the starting symmetry unless such an order lowers it. All this is at 0 K, for perfectly ordered crystals, without zero-point energy, spin–orbit coupling or a Hubbard U. VASP gives the energies, forces and stresses, and our own optimiser moves the atoms and the cell, with the stress corrected for the finite cutoff."}, "structure": {"cell": {"a": 10.477, "b": 5.892, "c": 14.566, "beta": 109.86}, "sites": [["Ba", "4e", 0.0806, 0.2448, 0.4394], ["Ba", "4e", 0.2458, 0.7437, 0.3091], ["In", "4e", 0.0818, 0.2441, 0.1866], ["In", "4e", 0.2722, 0.7487, 0.5696], ["In", "4e", 0.3791, 0.2459, 0.6926], ["In", "4e", 0.4438, 0.2457, 0.4458], ["O", "4e", 0.0096, 0.0243, 0.2712], ["O", "4e", 0.0909, 0.6901, 0.4461], ["O", "4e", 0.1879, 0.0441, 0.6132], ["O", "4e", 0.2154, 0.509, 0.6558], ["O", "4e", 0.2821, 0.1978, 0.8171], ["O", "4e", 0.3665, 0.5784, 0.9787], ["O", "4e", 0.4186, 0.0538, 0.0654], ["O", "4e", 0.4622, 0.5959, 0.1905]], "relaxed_in": "optB88-vdW", "starting_structure": "a calculated one from the Materials Project", "before_relaxation": {"space_group": "P2_1/c", "cell": {"a": 10.577, "b": 5.93, "c": 14.674, "beta": 109.97}, "sites": [["Ba", "4e", 0.0797, 0.2437, 0.4388], ["Ba", "4e", 0.2447, 0.7424, 0.3093], ["In", "4e", 0.0822, 0.2426, 0.1863], ["In", "4e", 0.2733, 0.7492, 0.5704], ["In", "4e", 0.3788, 0.2457, 0.6939], ["In", "4e", 0.4443, 0.2461, 0.4468], ["O", "4e", 0.0093, 0.0172, 0.2682], ["O", "4e", 0.0907, 0.6934, 0.4469], ["O", "4e", 0.1883, 0.0432, 0.6146], ["O", "4e", 0.2167, 0.5073, 0.6556], ["O", "4e", 0.2835, 0.2016, 0.8177], ["O", "4e", 0.3674, 0.5788, 0.9798], ["O", "4e", 0.4186, 0.0523, 0.0652], ["O", "4e", 0.4602, 0.5962, 0.1917]]}}, "values": {"volume_Å3_per_atom": 15.1, "density_g_per_cm3": 6.77, "formation_energy_eV_per_atom": -2.11, "band_gap_eV": 1.3, "least_direct_gap_eV": 1.3, "magnetic_order": "none"}, "notes_on_the_results": {"notes": ["Relaxed BaIn₂O₄: space group P2_1/c, 56 atoms in the primitive cell, 15.10 Å³ per atom, 6.77 g/cm³", "Neighbours: Ba1 has 11 O at 2.63 to 3.43 Å [1 more O at 3.59 Å]. Ba2 has 9 O at 2.58 to 3.40 Å [1 more O at 3.55 Å]. In1 has 6 O at 2.10 to 2.33 Å [InO₆ octahedron, uneven bonds, angles 79 to 97°]. In2 has 6 O at 2.11 to 2.37 Å [InO₆ octahedron, uneven bonds, angles 78 to 105°]. In3 has 6 O at 2.15 to 2.38 Å. In4 has 6 O (5 at 2.08 to 2.36 and 1 at 2.65 Å). O1 has 2 In at 2.10 Å (161° apart) and 4 Ba (3 at 2.65 to 2.87 and 1 at 3.32 Å). O2 has 2 In at 2.15 and 2.18 Å (162° apart) and 4 Ba at 2.63 to 3.27 Å. O3 and O4 have 3 In at 2.11 to 2.28 Å and 3 Ba (1 at 2.59 to 2.67 and 2 at 3.15 to 3.37 Å). O5 has 3 In (1 at 2.08, 1 at 2.33 and 1 at 2.38 Å) and 2 Ba at 2.63 and 3.21 Å. O6 has 3 In (2 at 2.16 and 1 at 2.19 Å) and 2 Ba at 2.58 and 3.43 Å. O7 has 4 In at 2.19 to 2.37 Å. O8 has 4 In (3 at 2.15 to 2.35 and 1 at 2.65 Å) and 1 Ba at 3.40 Å. The shortest In–In distance is 3.06 Å and Ba–In 3.45 Å.", "Formation energy: −2.110 eV per atom, from bcc Ba (space group Im-3m), tetragonal In (space group I4/mmm) and O₂ molecules.", "Magnetism: no moments survive from a start with parallel spins.", "Band gap (optB88-vdW): 1.30 eV, direct, at Γ."]}, "run_times": {"this_calculation": ["The learned potential PET-MAD, first guess at the structure, which DFT may not use (56 atoms): 16 s on 4 vCPUs (Intel Xeon).", "VASP, optB88-vdW single point, 2 runs (56 atoms): 19 min (9 k-points, spin-polarised, light settings) and 36 min (30 k-points) on 32 vCPUs (AMD EPYC).", "The learned potential PET-OMat, finite-difference Hessian to precondition DFT's relaxation (56 atoms): 18 s on 4 vCPUs (AMD EPYC).", "VASP, optB88-vdW relaxation (56 atoms, 9 k-points, 3 steps): 27 min on 32 vCPUs (AMD EPYC).", "VASP, optB88-vdW single point with band energies (56 atoms, 12 k-points, bands at 55 k-points): 96 min on 32 vCPUs (AMD EPYC).", "Together these used 95 vCPU-hours."]}}